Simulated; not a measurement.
{"property": "binding energies and charge levels of a defect pair", "host": "monoclinic HfO₂", "formula": "HfO2", "space_group": "P2_1/c", "defect": "C on a site of O next to Mg on a site of Hf", "symbol": "C_O–Mg_Hf", "method": "The defects' values and the gaps are calculated by DFT, and not measured. The main ones are the hybrid HSE06's, with PBE0's and r²SCAN's beside them where those were obtained. The program is the DFT code, a plane-wave PAW code, at 420 eV, with one mean-value k-point in each supercell. In every functional the cell is held at r²SCAN's lattice, and the host's sites and the distances between them are r²SCAN's. At each charge r²SCAN relaxed many starts in the small cell (sites, bonds made or broken, spins and random moves), and the best of those in the main cell. HSE06 then relaxed the best few at the charges that might be stable, with further starts where a carrier might settle on one atom. PBE0, whose gap is wider, relaxed HSE06's lowest states again. Charged cells have Kumagai and Oba's correction (Phys. Rev. B 89, 195205), by our own code, with the static permittivity. Band edges are the perfect crystal's in the same functional, a hybrid's from a coarse mesh plus r²SCAN's change to a fine one, and they aren't shifted to the measured gap. As a check of the size, r²SCAN's lowest structures were relaxed again in the large cell. There is no spin–orbit coupling, dispersion term or vibrational energy. Each run's spin is collinear and fixed. Open shells with no net spin were tried only on dangling bonds in a covalent crystal, or where some moments had turned over by themselves. Holes on separate anions were mostly tried only with parallel spins, so their net spin is undecided.", "known_error": "Against 60 measured levels of pairs, most of them in Si and none a deep one in an oxide, this method's HSE06 missed by 0.09 eV on average and by at most 0.42, so close levels or spins may be in the wrong order, and 14 of the 60 came out metastable or at or beyond a band's edge. Against 18 measured binding energies HSE06 missed by 0.21 eV on average and by at most 0.74, nearly always binding too strongly. Other functionals' values weren't checked against measurements. Levels in wide-gap oxides and nitrides are probably less sure, since they move with the share of exact exchange. The large cell moved about 95% of r²SCAN's levels and bindings by 0.09 eV or less, though it tends to move a layered host's further. Searching 61 defects again, with three times the random moves, found a lower state in HSE06 for 5 of them, by 0.2 to 0.5 eV, and at 7 of 183 stable charges.", "definitions": "The two parts are nearest neighbours of their kinds of site, and an interstitial lies beside its partner or on an atom beside it. A binding energy is the separate parts' energy less the pair's, so it's positive where they attract. At a fixed charge the parts share it in the cheapest way that their counted states allow, which may leave a hole (h⁺) or an electron (e⁻) to the crystal. At a given Fermi level each has its own stable charge, and electrons come and go at that level. A neutral defect is the lowest of its neutral state and its charged ones with their carriers given to the crystal, at the band's edge or self-trapped. Each charge has the lowest sites, shape and spin that were found for it, so a level may join states on unlike sites. Levels are thermodynamic. Stable charges, structures and unlabelled values are HSE06's. A level at or just beyond an edge is of a localised state, and may lie inside the real gap, above all where HSE06's is too narrow. Another functional's values are for the same charges, from its own valence band, and may lie outside its own gap. They're left out where no such state was obtained in it, or its lowest isn't counted. A state isn't counted if a carrier has over 30% of its weight spread on the far half of the atoms, so shallow, hydrogen-like levels are missing, and such a donor or acceptor shows as charged across the gap. Nor is one in which the host breaks down at an extreme charge, by joining its anions with more holes than the parts bring or by further atoms leaving their sites, though most that have a milder charge's shape do count, as do most pairs with v_O at +2. Such states weren't searched in full. A state's energy is its cell's less the perfect cell's, with its electrons exchanged at the valence band's top and no reservoir for its atoms. Its nearest atoms are in Å from its middle. An atom's moment is the spin in its share of the cell, which can be a neighbour's dangling bond's. A small v is a vacancy.", "notes_with_values_in_HSE06_unless_they_name_another_method": ["Some of these results are doubtful; see the notes after them."], "band_gap_eV": {"HSE06": 5.69, "PBE0": 6.45, "r2SCAN": 4.59}, "binding_energies": {"at_fixed_charge": [{"reaction": "C_O(+6) + Mg_Hf(-2) → C_O–Mg_Hf(+4)", "binding_eV": {"HSE06": 4.16, "PBE0": 4.17, "r2SCAN": 3.96, "r2SCAN_in_the_large_cell": 3.83}}, {"reaction": "C_O(+4) + Mg_Hf(-2) → C_O–Mg_Hf(+2)", "binding_eV": {"HSE06": 3.43, "PBE0": 3.44, "r2SCAN": 3.35, "r2SCAN_in_the_large_cell": 3.32}}, {"reaction": "C_O(+3) + Mg_Hf(-2) → C_O–Mg_Hf(+1)", "binding_eV": {"HSE06": 2.6, "PBE0": 2.61, "r2SCAN": 2.49, "r2SCAN_in_the_large_cell": 2.49}}, {"reaction": "C_O(+2) + Mg_Hf(-2) → C_O–Mg_Hf(0)", "binding_eV": {"HSE06": 2.03, "PBE0": 2.04, "r2SCAN": 2.01, "r2SCAN_in_the_large_cell": 1.99}}, {"reaction": "C_O(0) + Mg_Hf(-2) → C_O–Mg_Hf(-2)", "binding_eV": {"HSE06": 0.46, "PBE0": 0.47, "r2SCAN": 0.41, "r2SCAN_in_the_large_cell": 0.41}}, {"reaction": "C_O(-2) + Mg_Hf(-2) → C_O–Mg_Hf(-4)", "binding_eV": {"HSE06": -1.52, "PBE0": -1.53, "r2SCAN": -1.48, "r2SCAN_in_the_large_cell": -1.53}}], "by_fermi_level_in_HSE06": [{"fermi_level": "the host's own trapped hole's", "reaction": "C_O(+6) + Mg_Hf(+2) + 4 e⁻ → C_O–Mg_Hf(+4)", "doubt": "Undecided, since in HSE06 it would move by -0.9 eV with the rearranged states that aren't counted.", "binding_eV": {"HSE06": 1.18}}, {"fermi_level": "mid-gap", "reaction": "C_O(+3) + Mg_Hf(-2) → C_O–Mg_Hf(+2) + e⁻", "binding_eV": {"HSE06": 3.21}}, {"fermi_level": "the conduction band's bottom", "reaction": "C_O(-2) + Mg_Hf(-2) → C_O–Mg_Hf(-4)", "binding_eV": {"HSE06": -1.52}}], "between_neutral_defects_in_HSE06": {"binding_eV": {"HSE06": 5.25}, "with_their_carriers_in_the_crystal": []}, "further_apart_in_r2SCAN": {"charge": -4, "about": "Some pairings beyond nearest neighbours, on the nearest pair's kinds of site, each relaxed once at its spin, with no search. A negative energy means that it's bound more strongly.", "pairings": [{"sites_apart_Å": 3.84, "energy_above_the_nearest_pair_eV": {"r2SCAN": -0.83}}, {"sites_apart_Å": 4.02, "energy_above_the_nearest_pair_eV": {"r2SCAN": -0.7}}, {"sites_apart_Å": 4.24, "energy_above_the_nearest_pair_eV": {"r2SCAN": -0.83}}, {"sites_apart_Å": 4.36, "energy_above_the_nearest_pair_eV": {"r2SCAN": -0.89}}, {"sites_apart_Å": 4.45, "energy_above_the_nearest_pair_eV": {"r2SCAN": -0.78}}, {"sites_apart_Å": 4.49, "energy_above_the_nearest_pair_eV": {"r2SCAN": -0.66}}, {"sites_apart_Å": 4.6, "energy_above_the_nearest_pair_eV": {"r2SCAN": -0.83}}, {"sites_apart_Å": 4.92, "energy_above_the_nearest_pair_eV": {"r2SCAN": -0.89}}]}}, "stable_charges_in_HSE06": [4, 2, 1, 0, -2, -4], "charge_transition_levels": [{"transition": "(+4/+2)", "above_valence_band_eV": {"HSE06": 2.43, "PBE0": 2.81, "r2SCAN": 1.56, "r2SCAN_in_the_large_cell": 1.52}, "below_conduction_band_in_HSE06_eV": 3.26}, {"transition": "(+2/+1)", "above_valence_band_eV": {"HSE06": 3.45, "PBE0": 3.83, "r2SCAN": 2.61, "r2SCAN_in_the_large_cell": 2.59}, "below_conduction_band_in_HSE06_eV": 2.24}, {"transition": "(+1/0)", "above_valence_band_eV": {"HSE06": 3.53, "PBE0": 3.91, "r2SCAN": 2.6, "r2SCAN_in_the_large_cell": 2.61}, "below_conduction_band_in_HSE06_eV": 2.16}, {"transition": "(0/-2)", "above_valence_band_eV": {"HSE06": 3.72, "PBE0": 4.11, "r2SCAN": 2.95, "r2SCAN_in_the_large_cell": 2.95}, "below_conduction_band_in_HSE06_eV": 1.97}, {"transition": "(-2/-4)", "above_valence_band_eV": {"HSE06": 3.9, "PBE0": 4.3, "r2SCAN": 3.07, "r2SCAN_in_the_large_cell": 3.11}, "below_conduction_band_in_HSE06_eV": 1.78}], "levels_of_metastable_charges_between": [{"transition": "(+4/+3)", "above_valence_band_eV": {"HSE06": 3.4, "r2SCAN": 2.5}, "below_conduction_band_in_HSE06_eV": 2.29}, {"transition": "(+3/+2)", "above_valence_band_eV": {"HSE06": 1.45, "r2SCAN": 0.62}, "below_conduction_band_in_HSE06_eV": 4.24}, {"transition": "(0/-1)", "above_valence_band_eV": {"HSE06": 3.74, "PBE0": 4.13, "r2SCAN": 2.95, "r2SCAN_in_the_large_cell": 2.95}, "below_conduction_band_in_HSE06_eV": 1.95}, {"transition": "(-1/-2)", "above_valence_band_eV": {"HSE06": 3.69, "PBE0": 4.09, "r2SCAN": 2.96, "r2SCAN_in_the_large_cell": 2.95}, "below_conduction_band_in_HSE06_eV": 1.99}, {"transition": "(-2/-3)", "above_valence_band_eV": {"HSE06": 3.93, "PBE0": 4.32, "r2SCAN": 2.98, "r2SCAN_in_the_large_cell": 3.0}, "below_conduction_band_in_HSE06_eV": 1.76}, {"transition": "(-3/-4)", "above_valence_band_eV": {"HSE06": 3.88, "PBE0": 4.28, "r2SCAN": 3.15, "r2SCAN_in_the_large_cell": 3.21}, "below_conduction_band_in_HSE06_eV": 1.81}], "parts_alone": {"C_O": {"stable_charges_in_HSE06": [6, 4, 3, 1, -2], "charge_transition_levels": [{"transition": "(+6/+4)", "above_valence_band_eV": {"HSE06": 2.06, "PBE0": 2.44, "r2SCAN": 1.26, "r2SCAN_in_the_large_cell": 1.26}, "below_conduction_band_in_HSE06_eV": 3.62}, {"transition": "(+4/+3)", "above_valence_band_eV": {"HSE06": 2.62, "PBE0": 3.0, "r2SCAN": 1.74, "r2SCAN_in_the_large_cell": 1.76}, "below_conduction_band_in_HSE06_eV": 3.07}, {"transition": "(+3/+1)", "above_valence_band_eV": {"HSE06": 2.87, "PBE0": 3.25, "r2SCAN": 2.06, "r2SCAN_in_the_large_cell": 2.05}, "below_conduction_band_in_HSE06_eV": 2.82}, {"transition": "(+1/-2)", "above_valence_band_eV": {"HSE06": 2.97, "PBE0": 3.36, "r2SCAN": 2.19, "r2SCAN_in_the_large_cell": 2.2}, "below_conduction_band_in_HSE06_eV": 2.72}], "levels_of_metastable_charges_between": [{"transition": "(+6/+5)", "above_valence_band_eV": {"HSE06": 2.76, "r2SCAN": 1.94}, "below_conduction_band_in_HSE06_eV": 2.93}, {"transition": "(+5/+4)", "above_valence_band_eV": {"HSE06": 1.36, "r2SCAN": 0.58}, "below_conduction_band_in_HSE06_eV": 4.32}, {"transition": "(+3/+2)", "above_valence_band_eV": {"HSE06": 2.95, "PBE0": 3.33, "r2SCAN": 2.12, "r2SCAN_in_the_large_cell": 2.11}, "below_conduction_band_in_HSE06_eV": 2.74}, {"transition": "(+2/+1)", "above_valence_band_eV": {"HSE06": 2.79, "PBE0": 3.17, "r2SCAN": 1.99, "r2SCAN_in_the_large_cell": 1.99}, "below_conduction_band_in_HSE06_eV": 2.9}, {"transition": "(+1/0)", "above_valence_band_eV": {"HSE06": 3.08, "PBE0": 3.48, "r2SCAN": 2.31, "r2SCAN_in_the_large_cell": 2.32}, "below_conduction_band_in_HSE06_eV": 2.61}, {"transition": "(0/-1)", "above_valence_band_eV": {"HSE06": 2.87, "PBE0": 3.24, "r2SCAN": 1.99, "r2SCAN_in_the_large_cell": 2.0}, "below_conduction_band_in_HSE06_eV": 2.82}, {"transition": "(-1/-2)", "above_valence_band_eV": {"HSE06": 2.96, "PBE0": 3.36, "r2SCAN": 2.26, "r2SCAN_in_the_large_cell": 2.28}, "below_conduction_band_in_HSE06_eV": 2.73}]}, "Mg_Hf": {"stable_charges_in_HSE06": [2, 1, 0, -2], "charge_transition_levels": [{"transition": "(+2/+1)", "above_valence_band_eV": {"HSE06": 0.16, "PBE0": 0.54}, "below_conduction_band_in_HSE06_eV": 5.53}, {"transition": "(+1/0)", "above_valence_band_eV": {"HSE06": 0.61, "PBE0": 0.99}, "below_conduction_band_in_HSE06_eV": 5.08}, {"transition": "(0/-2)", "above_valence_band_eV": {"HSE06": 1.32, "PBE0": 1.7, "r2SCAN": 0.48, "r2SCAN_in_the_large_cell": 0.48}, "below_conduction_band_in_HSE06_eV": 4.37}], "levels_of_metastable_charges_between": [{"transition": "(0/-1)", "above_valence_band_eV": {"HSE06": 1.61, "PBE0": 1.99, "r2SCAN": 0.58, "r2SCAN_in_the_large_cell": 0.6}, "below_conduction_band_in_HSE06_eV": 4.08}, {"transition": "(-1/-2)", "above_valence_band_eV": {"HSE06": 1.03, "PBE0": 1.42, "r2SCAN": 0.37, "r2SCAN_in_the_large_cell": 0.36}, "below_conduction_band_in_HSE06_eV": 4.66}]}}, "states": [{"method": "HSE06", "charge": 4, "stable_for_fermi_levels_eV": [0.0, 2.43], "net_spin_μB": 0, "structure": "One O lies between the sites, with 1 C at 1.26 Å, 5 O at 2.18 to 2.78 Å and 2 Hf at 2.30 to 2.34 Å. One C lies between the sites, with 3 O at 1.26 to 1.28 Å and 1 Mg at 2.40 Å. One Mg lies 0.74 Å from a 7-fold site of Hf, with 5 O at 1.93 to 2.10 Å and 1 C at 2.40 Å. A 3-fold site of O is empty, 3.83 Å from the O, 2.67 Å from the C and 2.56 Å from the Mg. A 3-fold site of O is empty, 1.48 Å from the O, 2.70 Å from the C and 4.09 Å from the Mg. The two empty sites are 5.17 Å apart. Of the host's other atoms, these have drawn apart: Hf–O from 2.04 to 3.15 Å.", "energy_eV": {"HSE06": 14111.015}, "of_which_Kumagai_Oba_correction_eV": 0.631, "nearest_atoms": ["O 0.92 -0.39 -0.87", "C 0.44 0.45 -0.06", "Mg -1.90 0.30 0.43", "O 0.21 1.67 -0.33", "O 0.07 0.02 1.09", "O -2.64 1.64 1.61", "O -1.92 -1.08 -0.97", "O -2.39 -1.14 1.72", "O -2.30 1.54 -1.17", "Hf 1.45 0.01 2.79", "Hf 2.26 0.19 -2.65", "Hf 1.87 -2.32 0.02", "Hf -0.97 -2.61 -2.16", "Hf -1.79 2.76 3.17", "O 0.05 -3.03 -0.34", "O 3.23 -1.06 -1.05", "O 1.29 -0.82 -4.19", "O -0.77 1.73 4.69", "O 2.31 1.57 1.44", "O 0.50 1.22 -2.94", "O 0.47 -3.89 -2.87", "O 0.08 -1.31 3.37", "O 0.08 3.58 3.28", "O -4.52 -0.55 0.72", "O 2.88 1.57 -1.17", "O 2.78 -3.66 -1.18"], "next_state_found": {"method": "HSE06", "higher_by_eV": {"HSE06": 0.18}, "net_spin_μB": 0, "structure": "One Mg lies 0.64 Å from a 7-fold site of Hf, with 5 O at 1.93 to 2.05 Å and 1 C at 2.58 Å. One C lies between the sites, with 3 O at 1.25 to 1.30 Å, 1 Mg at 2.58 Å and 2 Hf at 2.61 to 2.66 Å. A 3-fold site of O is empty, 2.56 Å from the Mg and 1.98 Å from the C. Those two atoms are 2.58 Å apart. Of the host's other atoms, these have drawn apart: Hf–O from 2.04 to 3.12 Å."}}, {"method": "HSE06", "charge": 3, "stable_for_fermi_levels_eV": null, "net_spin_μB": 1, "structure": "One Mg lies 0.45 Å from a 7-fold site of Hf, with 6 O at 1.96 to 2.31 Å and 1 C at 2.43 Å. One C lies between the sites, with 3 O at 1.31 to 1.38 Å, 2 Hf at 2.41 to 2.63 Å and 1 Mg at 2.43 Å. A 3-fold site of O is empty, 2.46 Å from the Mg and 1.85 Å from the C. Those two atoms are 2.43 Å apart. Its largest moments, in μB, are 0.47 on C, 0.14 on O and 0.11 on O.", "energy_eV": {"HSE06": 14114.417}, "of_which_Kumagai_Oba_correction_eV": 0.243}, {"method": "HSE06", "charge": 2, "stable_for_fermi_levels_eV": [2.43, 3.45], "net_spin_μB": 0, "structure": "One Mg lies 0.56 Å from a 7-fold site of Hf, with 6 O at 1.96 to 2.46 Å and 1 C at 2.35 Å. One C lies between the sites, with 2 O at 1.29 to 1.32 Å, 1 Mg at 2.35 Å and 2 Hf at 2.41 to 2.61 Å. A 3-fold site of O is empty, 2.50 Å from the Mg and 1.23 Å from the C. Those two atoms are 2.35 Å apart. Of the host's other atoms, these have drawn apart: Hf–O from 2.04 to 2.68 Å.", "energy_eV": {"HSE06": 14115.867}, "of_which_Kumagai_Oba_correction_eV": -0.026, "nearest_atoms": ["Mg 1.26 -0.93 -0.11", "C -0.82 0.14 -0.43", "O -0.95 -1.12 -0.18", "O -0.27 0.28 -1.62", "O 1.48 -2.27 1.29", "O 1.88 -2.32 -1.39", "O 2.31 0.41 -1.23", "O 1.72 0.35 1.43", "Hf -2.29 1.93 0.23", "O -2.90 0.42 -1.18", "Hf 0.36 1.48 2.53", "O -1.38 2.45 2.04", "Hf -1.84 -1.16 -2.45", "O -0.85 -0.05 3.10", "O -0.96 3.29 -0.48", "O 1.35 2.97 1.25", "O -3.25 0.33 1.45"], "next_state_found": {"method": "HSE06", "higher_by_eV": {"HSE06": 0.27}, "net_spin_μB": 0, "structure": "One Mg lies 0.70 Å from a 7-fold site of Hf, with 5 O at 1.94 to 2.36 Å and 1 C at 2.32 Å. One C lies between the sites, with 2 O at 1.28 to 1.30 Å, 1 Hf at 2.28 Å and 1 Mg at 2.32 Å. A 3-fold site of O is empty, 2.63 Å from the Mg and 1.55 Å from the C. Those two atoms are 2.32 Å apart."}}, {"method": "HSE06", "charge": 1, "stable_for_fermi_levels_eV": [3.45, 3.53], "net_spin_μB": 1, "structure": "One Mg lies 0.51 Å from a 7-fold site of Hf, with 6 O at 1.97 to 2.46 Å and 1 C at 2.16 Å. One C lies between the sites, with 2 O at 1.40 to 1.42 Å, 1 Mg at 2.16 Å and 2 Hf at 2.40 to 2.66 Å. A 3-fold site of O is empty, 2.43 Å from the Mg and 1.12 Å from the C. Those two atoms are 2.16 Å apart. Its largest moments, in μB, are 0.59 on C, 0.12 on O and 0.10 on O.", "energy_eV": {"HSE06": 14119.318}, "of_which_Kumagai_Oba_correction_eV": -0.106, "nearest_atoms": ["Mg 1.19 -0.88 -0.14", "C -0.73 0.09 -0.34", "O -1.11 -1.26 -0.33", "O -0.32 0.28 -1.69", "O 1.46 -2.25 1.25", "O 1.85 -2.30 -1.43", "O 2.30 0.41 -1.27", "O 1.81 0.36 1.43", "Hf -2.27 1.88 0.14", "Hf 0.36 1.46 2.44", "O -1.38 2.44 1.97", "O -2.99 0.43 -1.26", "Hf -1.83 -1.12 -2.44", "O -0.87 -0.06 3.05", "O -0.97 3.28 -0.55", "O 1.34 2.97 1.18", "O -3.27 0.33 1.39"], "next_state_found": {"method": "HSE06", "higher_by_eV": {"HSE06": 0.08}, "net_spin_μB": 1, "structure": "One Mg lies 0.71 Å from a 7-fold site of Hf, with 4 O at 1.94 to 2.04 Å and 1 C at 2.09 Å. One C lies between the sites, with 2 O at 1.36 to 1.40 Å, 1 Mg at 2.09 Å and 1 Hf at 2.33 Å. A 3-fold site of O is empty, 2.60 Å from the Mg and 1.52 Å from the C. Those two atoms are 2.09 Å apart. Its largest moments, in μB, are 0.55 on C, 0.11 on O and 0.10 on O."}}, {"method": "HSE06", "charge": 0, "stable_for_fermi_levels_eV": [3.53, 3.72], "net_spin_μB": 2, "structure": "One C lies between the sites, with 1 O at 1.32 Å, 3 Hf at 2.34 to 2.73 Å and 1 Mg at 2.36 Å. One Mg lies 0.31 Å from a 7-fold site of Hf, with 6 O at 1.98 to 2.31 Å and 1 C at 2.36 Å. A 3-fold site of O is empty, 1.09 Å from the C and 2.33 Å from the Mg. Those two atoms are 2.36 Å apart. Its largest moments, in μB, are 1.21 on C and 0.29 on O.", "energy_eV": {"HSE06": 14122.844}, "of_which_Kumagai_Oba_correction_eV": 0, "nearest_atoms": ["C 0.53 -0.77 0.15", "Mg -0.69 0.85 -1.05", "O 0.59 -0.87 -1.17", "O -1.29 2.11 -2.46", "O 1.12 1.70 -0.65", "O -1.71 2.16 0.21", "Hf 1.93 1.03 1.11", "Hf -1.07 -1.64 1.60", "O -2.13 -0.55 0.06", "O -1.66 -0.51 -2.66", "O -0.16 -0.76 3.28", "O 3.10 -0.55 -0.04", "O 0.64 2.36 1.94", "O 0.64 -2.79 1.98", "Hf 2.41 -2.06 -1.37", "O 2.55 -0.47 2.55", "O 1.16 -3.55 -0.71"], "next_state_found": {"method": "HSE06", "higher_by_eV": {"HSE06": 0.05}, "net_spin_μB": 2, "structure": "One C lies 0.90 Å from a 3-fold site of O, with 1 O at 1.31 Å, 1 Mg at 2.31 Å and 2 Hf at 2.41 to 2.45 Å. One Mg lies 0.32 Å from a 7-fold site of Hf, with 6 O at 2.05 to 2.22 Å and 1 C at 2.31 Å. Those two atoms are 2.31 Å apart. Its largest moments, in μB, are 1.19 on C, 0.30 on O and 0.10 on Hf."}}, {"method": "HSE06", "charge": -1, "stable_for_fermi_levels_eV": null, "net_spin_μB": 1, "structure": "One C lies 0.98 Å from a 3-fold site of O, with 1 O at 1.38 Å, 2 Hf at 2.21 to 2.47 Å and 1 Mg at 2.33 Å. One Mg lies on a 7-fold site of Hf, with 6 O at 2.09 to 2.30 Å and 1 C at 2.33 Å. Those two atoms are 2.33 Å apart. Its largest moments, in μB, are 0.64 on C and 0.12 on O.", "energy_eV": {"HSE06": 14126.582}, "of_which_Kumagai_Oba_correction_eV": 0.279}, {"method": "HSE06", "charge": -2, "stable_for_fermi_levels_eV": [3.72, 3.9], "net_spin_μB": 0, "structure": "One Mg lies on a 7-fold site of Hf, with 6 O at 2.02 to 2.31 Å. One C lies between the sites, with 1 O at 1.56 Å and 3 Hf at 2.15 to 2.32 Å. A 3-fold site of O is empty, 2.29 Å from the Mg and 1.35 Å from the C. Those two atoms are 3.42 Å apart.", "energy_eV": {"HSE06": 14130.275}, "of_which_Kumagai_Oba_correction_eV": 0.723, "nearest_atoms": ["Mg -0.42 0.41 -1.79", "C 0.09 -0.09 1.55", "O 0.04 -1.13 2.71", "Hf 1.94 0.75 0.65", "O 1.29 1.32 -1.23", "O 0.72 -1.21 -2.33", "O -1.10 1.82 -3.12", "Hf -0.95 -1.87 0.94", "O -1.88 -0.78 -0.65", "O -1.61 -0.75 -3.36", "O -1.51 1.95 -0.45", "Hf -1.20 0.40 3.40", "O -2.53 -0.77 1.97", "O 0.97 2.48 1.17", "O 2.79 -0.75 1.95", "O 0.90 -2.91 1.19", "O 0.43 1.52 3.89", "O -1.98 1.89 2.13", "O 3.12 -0.79 -0.65"], "next_state_found": {"method": "HSE06", "higher_by_eV": {"HSE06": 0.24}, "net_spin_μB": 0, "structure": "One Mg lies on a 7-fold site of Hf, with 6 O at 2.03 to 2.41 Å and 1 C at 2.34 Å. One C lies between the sites, with 1 O at 1.57 Å, 3 Hf at 2.20 to 2.35 Å and 1 Mg at 2.34 Å. A 3-fold site of O is empty, 2.27 Å from the Mg and 1.21 Å from the C. Those two atoms are 2.34 Å apart."}}, {"method": "HSE06", "charge": -3, "stable_for_fermi_levels_eV": null, "net_spin_μB": 1, "structure": "One C lies on a 4-fold site of O, with 3 Hf at 2.10 to 2.14 Å, 1 Mg at 2.45 Å and 3 O at 2.66 to 2.71 Å. One Mg lies on a 7-fold site of Hf, with 6 O at 2.01 to 2.37 Å and 1 C at 2.45 Å. Those two atoms are 2.45 Å apart. Its largest moments, in μB, are 0.70 on C.", "energy_eV": {"HSE06": 14134.202}, "of_which_Kumagai_Oba_correction_eV": 1.431}, {"method": "HSE06", "charge": -4, "stable_for_fermi_levels_eV": [3.9, 5.69], "net_spin_μB": 0, "structure": "One C lies on a 4-fold site of O, with 3 Hf at 2.04 to 2.10 Å, 1 Mg at 2.19 Å and 1 O at 2.65 Å. One Mg lies on a 7-fold site of Hf, with 6 O at 2.03 to 2.50 Å and 1 C at 2.19 Å. Those two atoms are 2.19 Å apart.", "energy_eV": {"HSE06": 14138.083}, "of_which_Kumagai_Oba_correction_eV": 2.233, "nearest_atoms": ["C -0.56 0.75 0.56", "Mg 0.56 -0.75 -0.56", "O 2.33 0.23 -0.35", "Hf 0.02 2.14 1.94", "Hf -2.05 -0.34 1.47", "O 1.64 -2.35 -1.35", "Hf -1.63 1.69 -0.99", "O 1.31 -1.58 1.31", "O -0.15 0.66 -2.18", "O -1.18 -2.08 0.46", "O -0.74 -1.94 -2.32", "O -3.03 0.31 -0.32", "O -1.13 3.38 0.34", "O -1.04 0.66 3.29", "O 1.81 1.12 2.31"], "next_state_found": {"method": "HSE06", "higher_by_eV": {"HSE06": 0.26}, "net_spin_μB": 0, "structure": "One C lies on a 4-fold site of O, with 3 Hf at 2.05 to 2.07 Å and 1 Mg at 2.23 Å. One Mg lies on a 7-fold site of Hf, with 6 O at 2.03 to 2.60 Å and 1 C at 2.23 Å. Those two atoms are 2.23 Å apart."}}], "search": {"charges_tried": [-6, -5, -4, -3, -2, -1, 0, 1, 2, 3, 4, 5, 6], "r2SCAN_relaxations_in_the_small_cell": 724, "r2SCAN_relaxations_in_the_main_cell": 88, "HSE06_relaxations": 49}, "host_crystal": {"lattice": "relaxed in r²SCAN", "primitive_cell_Å": ["5.1140 0.0000 -0.0063", "0.0000 5.1815 0.0000", "-0.8642 0.0000 5.2243"], "atoms_Å": ["Hf 0.8923 0.2168 1.5230", "Hf 3.3574 4.9648 3.6950", "Hf 3.7896 2.8075 1.0828", "Hf 0.4602 2.3740 4.1351", "O -0.1845 3.8465 2.7241", "O 4.4343 1.3350 2.4938", "O 4.0022 1.2557 5.1060", "O 0.2476 3.9258 0.1120", "O 1.6318 0.8613 3.4243", "O 2.6180 4.3202 1.7937", "O 2.1859 3.4521 4.4058", "O 2.0639 1.7294 0.8121"], "static_permittivity_in_r2SCAN_xx_yy_zz": [19.8, 18.3, 15.0], "supercells": {"small": {"atoms": 96, "nearest_image_Å": 10.6}, "main": {"atoms": 144, "nearest_image_Å": 12.4, "matrix": [[-1, 2, -1], [1, 2, 1], [2, -1, -1]], "k_point": [0.23, -0.23, -0.208]}, "large": {"atoms": 288, "nearest_image_Å": 15.9}}}, "notes_on_the_results": {"notes_with_values_in_HSE06_unless_they_name_another_method": ["C_O–Mg_Hf(+4) has more of the host's atoms off their sites than at -4, so its further carriers may be held by the rearranged host as much as by the defect.", "C_O–Mg_Hf(+4) fits a point charge poorly, so its correction may be off by 0.2 eV, by a rough estimate.", "C_O(+6) has more of the host's atoms off their sites than at -2, so its further carriers may be held by the rearranged host as much as by the defect.", "C_O(+6) has a charge correction of 3.3 eV, so its energy is less sure.", "C_O(+6) fits a point charge poorly, so its correction may be off by 0.2 eV, by a rough estimate.", "C_O(+2) has another spin within 0.1 eV, so its spin is undecided.", "Mg_Hf(+2) has more bonds between the host's anions than at -2, so its further holes may be held by the rearranged host as much as by the defect.", "Mg_Hf(+1) has more bonds between the host's anions than at -2, so its further holes may be held by the rearranged host as much as by the defect.", "Mg_Hf(+1) has a state in which atoms of the host have joined or left their sites to take the further holes, which isn't counted. It would lie under the less positive charges for a Fermi level below 0.79 eV. The state that is given lies 0.19 eV above it.", "Mg_Hf(+2) has a state in which atoms of the host have joined or left their sites to take the further holes, which isn't counted. It would lie under the less positive charges for a Fermi level below 0.81 eV. The state that is given lies 0.86 eV above it.", "In HSE06 the host traps a hole by itself, 0.10 eV from the band's edge, so a further one that a defect holds no more than 0.05 eV deeper isn't counted."]}, "run_times": ["search of many r²SCAN relaxations, four at a time, in the small cell, 17 runs (96 atoms): 1,734 to 4,577 s each on 16 vCPUs (AMD EPYC).", "r²SCAN relaxation, in the main cell, 97 runs: 79 to 721 s each on 8 vCPUs (AMD EPYC, Intel Xeon).", "HSE06 band edges, in the primitive cell (12 atoms): 17 s on 32 vCPUs (AMD EPYC).", "r²SCAN band edges, in the primitive cell, 2 runs (12 atoms): 8 to 42 s each on 32 vCPUs (AMD EPYC).", "HSE06 relaxation, in the main cell, 50 runs: 7 to 42 s each on one H100.", "r²SCAN relaxation, in the large cell: 94 s on 32 vCPUs (AMD EPYC).", "r²SCAN relaxation, in the large cell, 8 runs: 7 to 14 s each on one H100.", "PBE0 relaxation, in the main cell, 9 runs: 7 to 14 s each on one H100.", "PBE0 band edges, in the primitive cell (12 atoms): 15 s on 32 vCPUs (AMD EPYC)."]}